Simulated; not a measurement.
{"formula": "YAg2Sb2", "space_group": "Cmcm", "property": "plasma frequency and Fermi velocity", "method": {"name": "r²SCAN", "program": "The DFT code and BoltzTraP2 26.3.1", "known_error": "In our tests on 28 metals, its plasma frequencies missed the measured ones by 13% in the median and were mostly too high, most of all in the magnets Fe and FeSn, at 1.7 and 2.6 times the measured."}, "notes": ["BoltzTraP2 interpolated the bands from 1090 irreducible k-points. The sums over the Fermi surface are at 300 K, without spin–orbit coupling. The plasma frequency is Drude's, unscreened. All electrons are taken to have one mean free path λ, which isn't calculated. Correlations that make electrons heavier are left out."], "values": {"plasma_frequency_eV": 4.56, "rms_fermi_velocity_1e5_m_per_s": 8.3, "resistivity_times_mean_free_path_1e-16_ohm_m2": 21.3, "lowest_plasma_frequency_eV": 2.77, "highest_plasma_frequency_eV": 5.42, "resistivity_times_mean_free_path_along_best_axis_1e-16_ohm_m2": 15.6, "resistivity_times_mean_free_path_along_worst_axis_1e-16_ohm_m2": 43.0}, "structure": {"cell": {"a": 4.313, "b": 24.993, "c": 4.292}, "sites": [["Y", "4c", 0, 0.1522, 0.25], ["Ag", "4c", 0, 0.5383, 0.25], ["Ag", "4c", 0, 0.9608, 0.25], ["Sb", "4c", 0, 0.3848, 0.25], ["Sb", "4c", 0, 0.7502, 0.25]], "relaxed_in": "r²SCAN", "starting_structure": "a calculated one from the Alexandria database"}, "ground_state": {"method": "r²SCAN", "program": "dft", "energy_above_hull_meV_per_atom": 25, "magnetic_order": "none"}, "notes_on_the_results": {"notes": ["The plasma frequency is 5.42 eV along c, 5.03 along a and 2.77 along b, with a root mean square of 4.56. On their own k-mesh, these sums have 0.27 states per eV and atom at the Fermi level.", "The resistivity times λ is 15.6 × 10⁻¹⁶ Ω m² along c, 18.7 along a and 43.0 along b, with a harmonic mean of 21.3."]}, "run_times": {"this_property": ["r²SCAN single point with band energies, 7 runs (10 atoms, 243 k-points): from 9 s (bands at 75 k-points) to 34 s (bands at 1,090 k-points) on 16 vCPUs (AMD EPYC), summing to 1.9 min.", "BoltzTraP2, band interpolation and Boltzmann transport, 4 runs (10 atoms, 6 bands): from 6 s (75 irreducible k-points) to 12 s (1,090 irreducible k-points) on 4 vCPUs (Intel Xeon), summing to 35 s.", "Together these used 33 vCPU-minutes."]}}